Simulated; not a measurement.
{"formula": "Hf2TiGa", "space_group": "P4/mmm", "property": "optical response and colour of a metal", "method": {"name": "r²SCAN", "program": "dft", "known_error": "In our tests on 21 metals, its reflectance near 633 nm missed the measured one by 4 percentage points in the median, but by 19 to 28 in copper, TiN and AuAl₂, and in an earlier test by 38 in VN."}, "notes": ["The spectrum is that of independent particles, without local fields or spin–orbit coupling. The free electrons' damping isn't calculated, but taken as 0.1 eV. The transitions between bands are smeared by 0.1 eV, and their lifetimes, which would smooth peaks and dips, are left out.", "A reflectance is a flat surface's at normal incidence, and the colour is that of its mirror reflection in daylight. They and ε are means over polarisations. The film is free-standing and has that mean ε, and the sunlight is AM1.5G. The sphere is far smaller than the wavelength, and a value for a range is a mean over photon energy.", "These are the figures of the magnetic order that is given, and can change much with that order. The plasma energy and colour can be far off if the moments are false.", "The lowest plasmon is taken as the first energy at which ε₁ rises through zero with an ε₂ under 2, or under 5 if that zero is sharp. The strongest peak of energy loss can lie far higher. Over 8 eV ε₁ often grazes zero, so the plasmon can be many eV wide, and another zero could have counted. Its energy hasn't been tested against measurement."], "caution": "The crystal's structure or ground state is in some doubt; see the notes after the results.", "values": {"unscreened_plasma_energy_of_free_electrons_eV": 3.09, "least_unscreened_plasma_energy_over_polarisations_eV": 2.96, "polarisation_of_plasmon_and_onset": "across c", "lowest_plasmon_eV": 16.82, "interband_onset_eV": null, "reflectance_percent": {"450 nm": 52, "550 nm": 60, "633 nm": 63, "650 nm": 63}, "permittivity_at_633_nm": {"ε1": -6.8, "ε2": 26}, "interband_ε2": {"0.5 eV": 76, "0.75 eV": 60, "1 eV": 54, "1.25 eV": 41, "1.5 eV": 30, "2 eV": 24, "3 eV": 14, "5 eV": 8.8}, "plasmonic_quality_−ε1/ε2_at_633_nm": 0.26, "colour_CIELAB": {"L*": 82, "a*": -1, "b*": 7, "C*": 7}, "sunlight_absorbed_by_an_opaque_piece_percent": 38, "daylight_through_a_10_nm_film_percent": 20, "width_of_hyperbolic_range_eV": 0.0, "absorption_of_a_small_sphere_in_water_um2_per_um3": {"400 to 700 nm": 15, "700 to 1350 nm": 4.1}, "mean_interband_ε2_from_800_to_2500_nm": 51}, "structure": {"cell": {"a": 4.246, "c": 4.122}, "sites": [["Hf", "2e", 0, 0.5, 0.5], ["Ti", "1a", 0, 0, 0], ["Ga", "1c", 0.5, 0.5, 0]], "relaxed_in": "r²SCAN", "starting_structure": "a calculated one from the Alexandria database"}, "ground_state": {"method": "r²SCAN", "program": "dft", "energy_above_hull_meV_per_atom": 106, "magnetic_order": "antiferromagnetic"}, "notes_on_the_results": {"notes": ["The free electrons' plasma energy is 3.09 eV (3.1 across c and 3.0 along c). The plasmon is given for light polarised across c, where the crystal conducts best. That polarisation's ε₁ first rises through zero at 0.73 eV, but with an ε₂ of 64 that is too damped to count as a plasmon. The lowest zero that is sharp, or has little loss, is the plasmon at 16.82 eV.", "Up to 8 eV, the mean ε₂ of the transitions between bands has a local peak of 8.4 at 7.2 eV. For light polarised across c, the ε₂ of the transitions between bands is already over 1 at 0.3 eV, the lowest energy that is looked at, so no onset is given. A clear window, in which it stays under 1 just above the plasmon, is looked for only where the plasmon lies under 5 eV.", "At 633 nm, depending on the polarisation, it reflects 62% across c and 65% along c, a contrast of 3 points.", "The absorption of a small sphere of it in water has no strong, clear peak between 0.5 and 5 eV, but rises to 56 μm² per μm³ by 5 eV. The sphere's plasmon needs ε₁ near −3.5 and a small ε₂.", "From 5.90 eV to 7.08 eV, ε₁ is negative for one polarisation and positive for another, and that is the widest of several such stretches. But to count as hyperbolic it has to be larger in size than ε₂ in both, and no such range is 0.05 eV wide. Within that stretch it comes nearest at 6.34 eV, where ε is −1.9 + 7.0i across c and 1.6 + 5.8i along c.", "The remaining notes are on the crystal's structure and ground state.", "Only some starts reach its moments, and DFT often gives such a metal moments that the real one lacks, so this one's may not be real."]}, "run_times": {"this_property": ["r²SCAN single point with independent-particle optics (8 atoms, 1,408 k-points, 352-point k-mesh for the optics, 152 bands, k·p interpolation between the k-points, spin-polarised): 71 s on 16 vCPUs (AMD EPYC)."]}}